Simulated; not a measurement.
{"title": "First ligand exchange, on amorphous SiO₂ with 4.1 OH per nm²: BCl₃ binds at O–H and loses Cl as HCl", "sort": "first ligand exchange", "process": "Steps of this sort occur in a precursor's half-cycle of atomic layer deposition. These molecules and this surface are one of many combinations that were calculated for comparison, and need not be a working process.", "equation": "O–H* + BCl₃ → O–BCl₂* + HCl", "notation": "A star marks what is bound to the surface.", "surface": "amorphous SiO₂ with 4.1 OH per nm²", "molecules": ["BCl₃, boron trichloride", "HCl, hydrogen chloride"], "series": [{"series": "on several surfaces: BCl₃ binds at X–H and loses Cl as HCl", "what_changes": "the surface", "here": "amorphous SiO₂ with 4.1 OH per nm²"}, {"series": "on amorphous SiO₂ with 4.1 OH per nm²: MCl₃ binds at O–H and loses Cl as HCl", "what_changes": "the central atom M", "here": "B"}, {"series": "on amorphous SiO₂ with 4.1 OH per nm²: BCl₃ loses one Cl after another, the first as it arrives from the gas", "what_changes": "the number of ligands already lost", "here": 0}], "method": {"slab": "The slab was cut from a glass that the learned potential PET-MAD-S 1.6 quenched from the melt, and that r²SCAN+rVV10 relaxed to zero stress. Its lower part is held, and the cut bonds there are capped with H or OH. That potential chose which silanols to condense, and annealed the top, and r²SCAN+rVV10 then chose among several forms. This is one patch of 1.5 nm² of one glass, whose sites differ from each other and from other patches'. It has strained small rings, and hollows about 5 Å deep. For this record DFT relaxed all but the 34 held atoms of the slab's 101 (Si₂₉H₁₂O₆₀), in a periodic cell of 12.05 by 12.04 Å at 91° (1.45 nm²) that is 25 Å high.", "dft": "Plane-wave PAW DFT in our DFT code, with a cutoff of 540 eV (around which the plane waves fade out), the Γ point alone, Gaussian smearing of 0.01 eV and a dipole correction. Each gas is one molecule in a box, at the same cutoff. Structures were converged on r²SCAN+rVV10's own forces, to 0.03 eV/Å unless a doubt says otherwise, by our optimiser, in which a learned potential only chooses the next point. Each energy is then a single point with a search for lower electronic states, magnetic ones included. The values in HSE06-D3(BJ), rev-vdW-DF2, RPBE and ωB97M-V are such single points on r²SCAN+rVV10's structures, and not those methods' own minima or saddles. RPBE has no dispersion term, so can put a state that dispersion binds, as it does a large adsorbed molecule, far too high.", "search": "Paths were searched with the potential PET-MAD (PET-MAD-S 1.6, learned from r²SCAN without spin), with D3(BJ) added. From 14 choices of reacting atoms it relaxed 233 poses with the bonds half made, tried to climb from 34 of them to saddles, and drove the bonds from 20 other starts, and found 52 paths, repeats included. The choices were of these sorts: at an OH bonded to one Si, with that group's own hydrogen; at an OH bonded to one Si, with the proton of a neighbour, an OH bonded to one Si. A second learned potential made 162 further searches for saddles and relaxed 200 poses of the adsorbed gas. The path that is given began as the second potential's proposal. 7 of the lowest paths were then tried in DFT. The record gives one that runs downhill from the gas if there is one, and otherwise the lowest, preferring those without side reactions. Each saddle has a negative curvature in DFT, and was followed down on both sides. A lower path, or another reaction altogether, may exist. Any barrier between the gas and the path's start wasn't searched for in DFT.", "clusters": "A value “on a cluster” is the slab's in ωB97M-V, plus the named method's less ωB97M-V's on H8BCl3O2Si2, which is cut from each structure around the reacting atoms, with H on its 6 cut bonds. A gas is its own cluster. Those runs are our DFT code's, all-electron and scalar-relativistic, with the functionals in x2c-TZVPPall with added diffuse functions, and with no counterpoise correction. CCSD(T) is on restricted Hartree–Fock orbitals, with a frozen core and frozen natural orbitals, in x2c-TZVPPall, and MP2 adds the step to x2c-QZVPPall with diffuse functions, without extrapolating. Whatever the cluster leaves out, such as most of a molecule's binding by dispersion, stays the hybrid's. As a test of the cut, the change from r²SCAN+rVV10 to ωB97M-V in the barrier differs by 0.03 eV between cluster and slab, or 9% of that value.", "zero_point_terms": "They are harmonic, from the vibrations of 10 atoms at and around the reacting bonds, with all the others held. Each is for r²SCAN+rVV10's own states, and needn't suit a method whose value is between others.", "warnings": "The optimiser's points go through the program's interface for dynamics, which can warn of a trajectory's energy whenever the search jumps to an unrelated structure. A real change of electronic state at a given structure shows against its single point, and is then listed as a doubt."}, "known_errors": ["This sort of step missed our check against measurements. Against 4 measured apparent activation energies, of silanes with silica's OH and of water with Al–CH₃, with zero-point terms added, r²SCAN+rVV10 was off by 0.27 eV on average (31% of their mean size), and too low in 2. On the same structures the error was 0.26 eV (30%) in HSE06-D3(BJ), 0.28 eV (33%) in rev-vdW-DF2, 0.48 eV (56%) in RPBE. Of 5 differences over 0.3 eV between those cases, r²SCAN+rVV10 had the right sign in 3, and was off by 0.45 eV (55%) on average. One reference was measured in supercritical CO₂, and one is our slope through two measured rates. No barrier of a metal precursor, or on a nitride, was checked. As a rough test of energies, one molecule's ligand exchanges in r²SCAN+rVV10 released this share of a whole cycle's measured heat, which includes the film's condensation: 72% for Al₂O₃.", "In 97 random steps of this kind, searched with one potential, a second search with twice the tries found a path more than 0.1 eV lower, or one with no barrier, in 16, where barriers averaged 0.9 eV. Three slower ones hadn't ended, and neither search can find a mechanism that wasn't among its routes.", "On our structures, mostly of non-metals, VASP's single points repeated 133 of r²SCAN+rVV10's barriers to 0.008 eV on average (1% of their mean size), and 159 reaction energies to 0.012 eV (1%). A finer k-mesh moved such values by under 0.01 eV on average (under 1%), and by 0.17 eV at most.", "Energies are electronic ones, extrapolated to no smearing, with no zero-point, thermal or entropy terms and no spin–orbit coupling. They hold for this slab and coverage, and the slab's size wasn't varied for this case."], "reacting_bonds": {"site_and_mechanism": "at an OH bonded to one Si, with the proton of a neighbour, an OH bonded to one Si", "bonds_to_form": ["H97–Cl103", "B102–O98"], "bonds_to_break": ["O96–H97"], "pairs_that_the_search_drew_together": ["H99–O96"], "bonds_free_to_break_or_stay": ["B102–Cl103", "O98–H99"]}, "outcome": "One saddle was found on the path. The path's largest rise is from intermediate 1 to the products apart.", "values": [{"quantity": "barrier", "definition": "The energy of the saddle less that of the adsorbed complex. The path itself starts 0.07 eV above the latter, and no barrier between those two was calculated.", "eV": {"r²SCAN+rVV10": 0.3, "CCSD(T) on a cluster": 0.41, "HSE06-D3(BJ)": 0.38, "rev-vdW-DF2": 0.3, "RPBE": 0.35, "ωB97M-V": 0.37}, "agreement": "The slab's 4 methods with dispersion span 0.08 eV, or 27% of r²SCAN+rVV10's value.", "zero_point_term_to_add_eV": {"r²SCAN+rVV10": -0.04}}, {"quantity": "saddle's energy from the gas", "definition": "The energy of the saddle less that of the reactants apart. It's negative where the saddle lies below the gas's level.", "eV": {"r²SCAN+rVV10": -0.54, "CCSD(T) on a cluster": -0.36, "HSE06-D3(BJ)": -0.5, "rev-vdW-DF2": -0.41, "RPBE": 0.4, "ωB97M-V": -0.43}, "agreement": "The slab's 4 methods with dispersion agree on the sign, and span 0.13 eV, or 24% of r²SCAN+rVV10's value. RPBE, without dispersion, has the opposite sign to r²SCAN+rVV10.", "zero_point_term_to_add_eV": {"r²SCAN+rVV10": -0.05}}, {"quantity": "reverse barrier", "definition": "The energy of the saddle less that of intermediate 1. In CCSD(T) on a cluster, RPBE and ωB97M-V, another of the path's saddles or minima gives a larger value, which is the one given.", "eV": {"r²SCAN+rVV10": 0.32, "CCSD(T) on a cluster": 0.5, "HSE06-D3(BJ)": 0.34, "rev-vdW-DF2": 0.34, "RPBE": 0.58, "ωB97M-V": 0.44}, "agreement": "The slab's 4 methods with dispersion span 0.12 eV, or 38% of r²SCAN+rVV10's value.", "zero_point_term_to_add_eV": {"r²SCAN+rVV10": 0.0}}, {"quantity": "largest rise", "definition": "Each method's own largest rise from one state to a later one, between the reactants and the products, among the states that it calculated. In r²SCAN+rVV10 it's from intermediate 1 to the products apart.", "eV": {"r²SCAN+rVV10": 0.4, "CCSD(T) on a cluster": 0.41, "HSE06-D3(BJ)": 0.4, "rev-vdW-DF2": 0.33, "RPBE": 0.4, "ωB97M-V": 0.37}, "agreement": "The slab's 4 methods with dispersion span 0.07 eV, or 18% of r²SCAN+rVV10's value.", "zero_point_term_to_add_eV": {"r²SCAN+rVV10": -0.06}}, {"quantity": "adsorption energy", "definition": "The energy of the adsorbed complex less that of the reactants apart. It's negative where the gas binds. In that state O98–B102 formed already, though none of the step's bonds has parted. Only places near the reacting sites were searched.", "eV": {"r²SCAN+rVV10": -0.84, "CCSD(T) on a cluster": -0.77, "HSE06-D3(BJ)": -0.87, "rev-vdW-DF2": -0.71, "RPBE": 0.06, "ωB97M-V": -0.8}, "agreement": "The slab's 4 methods with dispersion agree on the sign, and span 0.16 eV, or 19% of r²SCAN+rVV10's value. RPBE, without dispersion, has the opposite sign to r²SCAN+rVV10.", "zero_point_term_to_add_eV": {"r²SCAN+rVV10": 0.0}}, {"quantity": "reaction energy", "definition": "The energy of the products apart less that of the reactants apart. It's negative where the step releases energy. The surface after was relaxed from this path's end, and may not be in its lowest form.", "eV": {"r²SCAN+rVV10": -0.47, "CCSD(T) on a cluster": -0.55, "HSE06-D3(BJ)": -0.47, "rev-vdW-DF2": -0.42, "RPBE": -0.2, "ωB97M-V": -0.54}, "agreement": "The slab's 4 methods with dispersion agree on the sign, and span 0.12 eV, or 26% of r²SCAN+rVV10's value. RPBE, without dispersion, has the same sign as r²SCAN+rVV10.", "zero_point_term_to_add_eV": {"r²SCAN+rVV10": -0.11}}, {"quantity": "reaction energy to the lowest product found", "definition": "The same equation's energy, to the lowest product of a separate search over sites and conformers, which a learned potential proposed and DFT relaxed. No path to that product was calculated. This case's series take this value. Its route or site, before it relaxed: at an OH bonded to one Si, with that group's own hydrogen. In it O92 is bonded to B102 and Si71; B102 is bonded to O92, Cl105 and Cl103.", "eV": {"r²SCAN+rVV10": -0.67, "HSE06-D3(BJ)": -0.72, "rev-vdW-DF2": -0.63, "RPBE": -0.26, "ωB97M-V": -0.72}, "agreement": "The slab's 4 methods with dispersion agree on the sign, and span 0.09 eV, or 13% of r²SCAN+rVV10's value. RPBE, without dispersion, has the same sign as r²SCAN+rVV10."}, {"quantity": "reaction energy before anything leaves", "definition": "The energy of the path's end less that of the reactants apart.", "eV": {"r²SCAN+rVV10": -0.84, "CCSD(T) on a cluster": -0.86, "HSE06-D3(BJ)": -0.83, "rev-vdW-DF2": -0.74, "RPBE": -0.17, "ωB97M-V": -0.87}, "agreement": "The slab's 4 methods with dispersion agree on the sign, and span 0.13 eV, or 15% of r²SCAN+rVV10's value. RPBE, without dispersion, has the same sign as r²SCAN+rVV10.", "zero_point_term_to_add_eV": {"r²SCAN+rVV10": -0.06}}, {"quantity": "desorption energy of what leaves", "definition": "The energy of the products apart less that of the path's end. It includes the surface's relaxation afterwards, and no barrier to it was searched for.", "eV": {"r²SCAN+rVV10": 0.38, "CCSD(T) on a cluster": 0.31, "HSE06-D3(BJ)": 0.35, "rev-vdW-DF2": 0.32, "RPBE": -0.03, "ωB97M-V": 0.34}, "agreement": "The slab's 4 methods with dispersion agree on the sign, and span 0.06 eV, or 16% of r²SCAN+rVV10's value.", "zero_point_term_to_add_eV": {"r²SCAN+rVV10": -0.05}}], "rate_constants": {"about": "log₁₀ of rates in s⁻¹ over one saddle at one site, by harmonic transition-state theory. Each takes its method's energies, and r²SCAN+rVV10's quantum vibrations of the atoms that the zero-point terms cover, with those under 50 cm⁻¹ raised to that. The spread is that of the methods with dispersion. It isn't the whole error, since tunnelling, other paths, anharmonic motion and the other atoms' entropy are left out. None is given where a barrier is too low for the theory, or from a molecule that the method binds by under 3kT. They haven't been checked against measurements, and aren't rates of growth or etching.", "tables": [{"of": "From the gas over the saddle. It's for a free site and an ideal gas at 1 Torr, and holds while adsorbed molecules mostly desorb again. None is given where they would mostly fill the site.", "rates": [{"celsius": 300, "log10_per_second": {"r²SCAN+rVV10": null, "CCSD(T) on a cluster": 4.1, "HSE06-D3(BJ)": null, "rev-vdW-DF2": 4.5, "RPBE": -2.6, "ωB97M-V": null}}, {"celsius": 400, "log10_per_second": {"r²SCAN+rVV10": null, "CCSD(T) on a cluster": 3.6, "HSE06-D3(BJ)": null, "rev-vdW-DF2": 4.0, "RPBE": -2.1, "ωB97M-V": 4.2}}]}, {"of": "From the adsorbed complex over the saddle. The molecule can desorb instead, so this doesn't rank gases by how readily they react.", "rates": [{"celsius": 100, "log10_per_second": {"r²SCAN+rVV10": 9.3, "CCSD(T) on a cluster": 7.8, "HSE06-D3(BJ)": 8.2, "rev-vdW-DF2": 9.2, "RPBE": null, "ωB97M-V": 8.3}, "spread_in_decades": 1.5}, {"celsius": 200, "log10_per_second": {"r²SCAN+rVV10": 10.1, "CCSD(T) on a cluster": 8.9, "HSE06-D3(BJ)": 9.2, "rev-vdW-DF2": 10.0, "RPBE": null, "ωB97M-V": 9.3}, "spread_in_decades": 1.2}, {"celsius": 300, "log10_per_second": {"r²SCAN+rVV10": 10.6, "CCSD(T) on a cluster": 9.6, "HSE06-D3(BJ)": 9.9, "rev-vdW-DF2": 10.5, "RPBE": null, "ωB97M-V": 9.9}, "spread_in_decades": 1.0}, {"celsius": 400, "log10_per_second": {"r²SCAN+rVV10": 10.9, "CCSD(T) on a cluster": 10.1, "HSE06-D3(BJ)": 10.3, "rev-vdW-DF2": 10.9, "RPBE": null, "ωB97M-V": 10.4}, "spread_in_decades": 0.8}]}, {"of": "Backwards from intermediate 1 over the saddle. The molecule can desorb instead, so this doesn't rank gases by how readily they react. In RPBE another saddle or minimum gives a larger rise, so there the step is probably slower.", "rates": [{"celsius": 100, "log10_per_second": {"r²SCAN+rVV10": 7.4, "CCSD(T) on a cluster": 5.2, "HSE06-D3(BJ)": 7.2, "rev-vdW-DF2": 7.2, "RPBE": null, "ωB97M-V": 6.1}, "spread_in_decades": 2.2}, {"celsius": 200, "log10_per_second": {"r²SCAN+rVV10": 8.3, "CCSD(T) on a cluster": 6.6, "HSE06-D3(BJ)": 8.1, "rev-vdW-DF2": 8.1, "RPBE": null, "ωB97M-V": 7.3}, "spread_in_decades": 1.7}, {"celsius": 300, "log10_per_second": {"r²SCAN+rVV10": 8.9, "CCSD(T) on a cluster": 7.4, "HSE06-D3(BJ)": 8.7, "rev-vdW-DF2": 8.7, "RPBE": null, "ωB97M-V": 8.0}, "spread_in_decades": 1.5}, {"celsius": 400, "log10_per_second": {"r²SCAN+rVV10": 9.3, "CCSD(T) on a cluster": 8.1, "HSE06-D3(BJ)": 9.2, "rev-vdW-DF2": 9.1, "RPBE": null, "ωB97M-V": 8.5}, "spread_in_decades": 1.2}]}]}, "notes": ["Where two minima follow each other on the path, the saddle between them wasn't located. They can differ in conformation or in bonding."], "states": {"about": "All of these are r²SCAN+rVV10's, unless a key names another method. An atom's number is its place in the cell, and a bonded neighbour is any atom within about 1.3 times the sum of the covalent radii, which at a saddle can be a mere contact. Energies count from the surface before the step, with any arriving gas far away. An imaginary wavenumber is from DFT's curvature along a direction that the optimiser's model gave, so its size is a lower limit. Stiff vibrations are the harmonic ones above 1300 cm⁻¹, of the atoms around the reacting bonds alone. A slab's gap and edges are those of the whole thin slab at its k-points, surface states and underside included, so they aren't the material's own. Where a molecule has no bound empty level, its LUMO is a state of its box. The dipole is the whole cell's, and is positive where its positive end is on top.", "in_order": [{"state": "the surface before the step", "is": "a minimum", "lengths_Å": {"O96–H97": 0.97, "H99–O96": 1.68, "O98–H99": 0.98}, "stiff_vibrations_per_cm": [3474, 3633], "bonded_neighbours_Å": {"O96": "H97 0.97, Si72 1.63", "H97": "O96 0.97", "O98": "H99 0.98, Si74 1.59", "H99": "O98 0.98"}, "bader_charges_e": {"O96": -1.46, "H97": 0.64, "O98": -1.49, "H99": 0.66}, "gap_eV": {"r²SCAN+rVV10": 6.22, "HSE06-D3(BJ)": 7.34}, "band_edges_from_the_vacuum_eV": {"r²SCAN+rVV10": {"highest_filled": -8.16, "lowest_empty": -1.93}, "HSE06-D3(BJ)": {"highest_filled": -9.09, "lowest_empty": -1.75}}, "dipole_e_Å": -0.49}, {"state": "the arriving gas", "is": "a molecule of BCl₃", "lengths_Å": {"B102–Cl103": 1.74}, "bonded_neighbours_Å": {"B102": "Cl103 1.74, Cl104 1.74, Cl105 1.74", "Cl103": "B102 1.74"}, "bader_charges_e": {"B102": 2.12, "Cl103": -0.71}, "homo_lumo_gap_eV": {"r²SCAN+rVV10": 5.6, "HSE06-D3(BJ)": 6.52}}, {"state": "the adsorbed complex", "is": "a minimum off the path, the lowest that was found with the gas whole, which may lie at another site", "energy_eV": -0.84, "lengths_Å": {"B102–Cl103": 1.89, "B102–O98": 1.53, "B102–Si74": 2.9}, "stiff_vibrations_per_cm": [1590, 1924, 3666], "bonded_neighbours_Å": {"Si74": "O77 1.60, O78 1.62, O63 1.63, O98 1.66", "O98": "H99 1.08, B102 1.53, Si74 1.66", "B102": "O98 1.53, Cl104 1.81, Cl105 1.83, Cl103 1.89", "Cl103": "B102 1.89"}, "bader_charges_e": {"Si74": 3.35, "O98": -1.57, "B102": 2.16, "Cl103": -0.71, "sum over the atoms from the gas": 0.01}, "gap_eV": {"r²SCAN+rVV10": 5.49, "HSE06-D3(BJ)": 6.36}, "dipole_e_Å": -0.98}, {"state": "the path's start", "is": "a minimum", "energy_eV": -0.77, "lengths_Å": {"H97–Cl103": 2.61, "B102–O98": 1.56, "O96–H97": 0.98, "H99–O96": 1.42, "B102–Cl103": 1.9, "O98–H99": 1.05}}, {"state": "the saddle", "is": "a saddle", "energy_eV": -0.54, "lengths_Å": {"H97–Cl103": 1.82, "B102–O98": 1.42, "O96–H97": 1.05, "H99–O96": 1.01, "B102–Cl103": 2.25, "O98–H99": 1.55}, "angles_deg": {"O96–H97–Cl103": 156, "B102–Cl103–H97": 82, "Cl103–B102–O98": 99, "H99–O98–B102": 110}, "imaginary_wavenumber_per_cm": 156, "stiff_vibrations_per_cm": [1594, 2299, 2886], "bonded_neighbours_Å": {"O96": "H99 1.01, H97 1.05, Si72 1.68", "H97": "O96 1.05", "O98": "B102 1.42, Si74 1.63", "H99": "O96 1.01", "B102": "O98 1.42, Cl105 1.78, Cl104 1.79, Cl103 2.25", "Cl103": "B102 2.25"}, "bader_charges_e": {"O96": -1.43, "H97": 0.63, "O98": -1.64, "H99": 0.69, "B102": 2.17, "Cl103": -0.64}, "gap_eV": {"r²SCAN+rVV10": 5.36, "HSE06-D3(BJ)": 6.22}, "dipole_e_Å": -1.08}, {"state": "intermediate 1", "is": "a minimum", "energy_eV": -0.86, "lengths_Å": {"H97–Cl103": 1.34, "B102–O98": 1.35, "O96–H97": 1.65, "H99–O96": 0.97, "B102–Cl103": 3.26, "O98–H99": 1.83}, "stiff_vibrations_per_cm": [1319, 2209, 3669], "bonded_neighbours_Å": {"O96": "H99 0.97, Si72 1.63", "H97": "Cl103 1.34", "O98": "B102 1.35, Si74 1.64", "H99": "O96 0.97", "B102": "O98 1.35, Cl105 1.75, Cl104 1.75", "Cl103": "H97 1.34"}, "bader_charges_e": {"O96": -1.45, "H97": 0.43, "O98": -1.65, "H99": 0.65, "B102": 2.25, "Cl103": -0.45}, "gap_eV": {"r²SCAN+rVV10": 6.23, "HSE06-D3(BJ)": 7.14}, "dipole_e_Å": -0.66}, {"state": "the path's end", "is": "a minimum", "energy_eV": -0.84, "lengths_Å": {"H97–Cl103": 1.31, "B102–O98": 1.35, "O96–H97": 2.47, "H99–O96": 0.96, "B102–Cl103": 3.28, "O98–H99": 1.8}, "stiff_vibrations_per_cm": [1328, 2578, 3711], "bonded_neighbours_Å": {"O96": "H99 0.96, Si72 1.60", "H97": "Cl103 1.31", "O98": "B102 1.35, Si74 1.64", "H99": "O96 0.96", "B102": "O98 1.35, Cl105 1.75, Cl104 1.75", "Cl103": "H97 1.31"}, "bader_charges_e": {"O96": -1.48, "H97": 0.41, "O98": -1.65, "H99": 0.65, "B102": 2.25, "Cl103": -0.4}, "gap_eV": {"r²SCAN+rVV10": 6.14, "HSE06-D3(BJ)": 7.06}, "dipole_e_Å": -0.65}, {"state": "the surface after the step", "is": "a minimum", "lengths_Å": {"B102–O98": 1.35, "H99–O96": 0.97, "O98–H99": 1.82}, "stiff_vibrations_per_cm": [1326, 3695], "bonded_neighbours_Å": {"O96": "H99 0.97, Si72 1.62", "O98": "B102 1.35, Si74 1.64", "H99": "O96 0.97", "B102": "O98 1.35, Cl105 1.75, Cl104 1.75"}, "bader_charges_e": {"O96": -1.48, "O98": -1.64, "H99": 0.65, "B102": 2.24}, "gap_eV": {"r²SCAN+rVV10": 6.2, "HSE06-D3(BJ)": 7.23}, "band_edges_from_the_vacuum_eV": {"r²SCAN+rVV10": {"highest_filled": -8.26, "lowest_empty": -2.06}, "HSE06-D3(BJ)": {"highest_filled": -9.09, "lowest_empty": -1.86}}, "dipole_e_Å": -0.62}, {"state": "the leaving gas", "is": "a molecule of HCl", "lengths_Å": {"H97–Cl103": 1.28}, "stiff_vibrations_per_cm": [2970], "bonded_neighbours_Å": {"H97": "Cl103 1.28", "Cl103": "H97 1.28"}, "bader_charges_e": {"H97": 0.29, "Cl103": -0.29}, "homo_lumo_gap_eV": {"r²SCAN+rVV10": 7.77, "HSE06-D3(BJ)": 8.29}}]}, "structures": {"about": "Positions in Å of the reacting groups and the atoms that hold them, with the vacuum along +z. The slab is periodic in its plane, so two bonded atoms may be printed a cell apart. The minima and saddles are r²SCAN+rVV10's.", "the path's start": "Si72 8.24 6.43 14.70; Si74 7.42 1.80 14.79; O96 8.38 5.03 15.55; H97 9.23 4.92 16.01; O98 7.40 2.84 16.09; H99 7.68 3.83 15.84; B102 7.82 2.54 17.56; Cl103 9.68 2.92 17.63; Cl104 7.50 0.79 17.88; Cl105 6.91 3.70 18.60", "the saddle": "Si72 8.24 6.47 14.73; Si74 7.35 1.81 14.81; O96 8.15 5.05 15.61; H97 8.88 4.66 16.26; O98 7.19 2.83 16.07; H99 7.47 4.29 15.63; B102 7.53 2.65 17.44; Cl103 9.63 3.45 17.39; Cl104 7.74 0.96 17.99; Cl105 6.70 3.79 18.53", "the path's end": "Si72 8.24 6.34 14.72; Si74 7.38 1.79 14.83; O96 8.44 4.97 15.53; H97 10.38 4.09 16.80; O98 7.15 2.73 16.15; H99 7.70 4.40 15.79; B102 7.03 2.45 17.47; Cl103 10.23 3.14 17.68; Cl104 7.27 0.83 18.10; Cl105 6.58 3.75 18.55"}, "run_times": ["search for the step's paths with the learned potential PET-MAD and D3(BJ) (105 atoms): 4,543 s on 16 vCPUs (AMD EPYC).", "first guesses at the step's saddles with the learned potential PET-MAD and D3(BJ) (105 atoms): 264 s on 16 vCPUs (Intel Xeon).", "searches for saddles and their ends with a learned potential, and not DFT, 3 runs (105 atoms): 30 to 252 s each on one shared H100.", "turning groups about their bonds, with no energies: 2 s on 4 vCPUs (AMD EPYC).", "relaxations with a learned potential, and not DFT, 2 runs (103 to 105 atoms): 34 to 41 s each on one shared H100.", "checks of the proposed structures with the learned potential PET-MAD and D3(BJ), 2 runs (105 atoms): 37 to 426 s each on 8 vCPUs (AMD EPYC).", "r²SCAN+rVV10 relaxation in our DFT code, with the learned potential PET-MAD choosing the steps, 11 runs (101 to 105 atoms): 32 to 219 s each on 16 vCPUs (AMD EPYC, AMD EPYC 9755, Intel Xeon, Intel Xeon 6975P-C).", "r²SCAN+rVV10 single point in our DFT code, with a search for lower electronic states, 15 runs (101 to 105 atoms): 36 to 163 s each on 16 vCPUs (AMD EPYC, Intel Xeon).", "r²SCAN+rVV10 relaxation of a molecule in our DFT code, with the learned potential PET-MAD choosing the steps, 2 runs (2 to 4 atoms): 16 to 20 s each on 8 vCPUs (AMD EPYC, Intel Xeon).", "r²SCAN+rVV10 single point of a molecule in our DFT code, with a search for lower electronic states, 2 runs (2 to 4 atoms): 18 s each on 8 vCPUs (AMD EPYC, Intel Xeon).", "r²SCAN+rVV10 search for saddles and their ends in our DFT code, with the learned potential PET-MAD choosing the steps (105 atoms): 3,303 s on 16 vCPUs (AMD EPYC 9755).", "search for the lowest product with the learned potential PET-MAD and D3(BJ) (105 atoms): 843 s on 16 vCPUs (AMD EPYC).", "rev-vdW-DF2 single point in our DFT code, with a search for lower electronic states, 2 runs (101 to 103 atoms): 43 to 52 s each on 16 vCPUs (AMD EPYC, Intel Xeon).", "RPBE single point in our DFT code, with a search for lower electronic states, 2 runs (101 to 103 atoms): 21 to 38 s each on 16 vCPUs (AMD EPYC, Intel Xeon).", "HSE06-D3(BJ) single point in our DFT code, with a search for lower electronic states, 2 runs (101 to 103 atoms): 115 to 587 s each on 16 vCPUs (AMD EPYC, Intel Xeon).", "ωB97M-V single point in our DFT code, with a search for lower electronic states, 2 runs (101 to 103 atoms): 346 to 661 s each on 16 vCPUs (AMD EPYC, Intel Xeon).", "rev-vdW-DF2 single point of a molecule in our DFT code, with a search for lower electronic states, 2 runs (2 to 4 atoms): 10 to 18 s each on 8 vCPUs (AMD EPYC).", "RPBE single point of a molecule in our DFT code, with a search for lower electronic states, 2 runs (2 to 4 atoms): 5 to 11 s each on 8 vCPUs (AMD EPYC, Intel Xeon).", "HSE06-D3(BJ) single point of a molecule in our DFT code, with a search for lower electronic states, 2 runs (2 to 4 atoms): 11 to 24 s each on 8 vCPUs (AMD EPYC, Intel Xeon).", "ωB97M-V single point of a molecule in our DFT code, with a search for lower electronic states, 2 runs (2 to 4 atoms): 26 to 57 s each on 8 vCPUs (AMD EPYC, Intel Xeon).", "rev-vdW-DF2 single points on 5 structures in our DFT code, with a search for lower electronic states (105 atoms): 207 s on 16 vCPUs (Intel Xeon).", "RPBE single points on 5 structures in our DFT code, with a search for lower electronic states (105 atoms): 248 s on 16 vCPUs (Intel Xeon).", "HSE06-D3(BJ) single points on 5 structures in our DFT code, with a search for lower electronic states (105 atoms): 987 s on 16 vCPUs (AMD EPYC).", "ωB97M-V single points on 5 structures in our DFT code, with a search for lower electronic states (105 atoms): 6,131 s on 16 vCPUs (Intel Xeon).", "r²SCAN+rVV10 force constants by finite differences in our DFT code, 6 runs (101 to 105 atoms): 408 to 732 s each on 16 vCPUs (AMD EPYC, Intel Xeon).", "r²SCAN+rVV10 force constants by finite differences in our DFT code, 2 runs (2 to 4 atoms): 23 to 77 s each on 8 vCPUs (AMD EPYC, Intel Xeon).", "single points of a molecule or a capped cluster in HSE06-D3(BJ), ωB97M-V, r²SCAN+rVV10, in a triple-zeta basis, in our DFT code, 8 runs (2 to 16 atoms): 4 to 22 s each on 8 vCPUs (AMD EPYC).", "CCSD(T) of a molecule or a capped cluster in a triple-zeta basis, with MP2 in a quadruple-zeta one, in our DFT code, 3 runs (2 to 12 atoms): 8 to 45 s each on 8 vCPUs (AMD EPYC).", "CCSD(T) of a molecule or a capped cluster in a triple-zeta basis, with MP2 in a quadruple-zeta one, in our DFT code, 5 runs (14 to 16 atoms): 51 to 88 s each on 16 vCPUs (AMD EPYC, Intel Xeon)."]}